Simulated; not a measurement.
{"formula": "PrTe2Se", "space_group": "Cmcm", "property": "plasma frequency and Fermi velocity", "method": {"name": "r²SCAN+rVV10", "program": "Our DFT code and BoltzTraP2 26.3.1", "known_error": "In our tests on 28 metals, its plasma frequencies missed the measured ones by 13% in the median and were mostly too high, most of all in the magnets Fe and FeSn, at 1.7 and 2.6 times the measured."}, "notes": ["BoltzTraP2 interpolated the bands from 2613 irreducible k-points. The sums over the Fermi surface are at 300 K, without spin–orbit coupling. The plasma frequency is Drude's, unscreened. All electrons are taken to have one mean free path λ, which isn't calculated. Correlations that make electrons heavier are left out.", "The remaining notes are on the crystal's structure and ground state.", "Pr is calculated as trivalent, with its 4f electrons held in the core, so their moment and levels are left out. Its PAW file is pslibrary's, regenerated with an added f projector that was set by agreement with VASP.", "The ground state's values with spin–orbit coupling are our DFT code's without it, plus the changes that VASP finds in r²SCAN, since our DFT code can't add it with our PAW files that hold 4f electrons in the core."], "caution": "The crystal's structure or ground state is in some doubt; see the notes after the results.", "structure": {"cell": {"a": 4.296, "b": 25.612, "c": 4.281}, "sites": [["Pr", "4c", 0, 0.1776, 0.25], ["Te", "4c", 0, 0.5737, 0.25], ["Te", "4c", 0, 0.9265, 0.25], ["Se", "4c", 0, 0.2954, 0.25]], "relaxed_in": "r²SCAN+rVV10", "starting_structure": "a calculated one from the Materials Project"}, "values": {"plasma_frequency_eV": 6.41, "rms_fermi_velocity_1e5_m_per_s": 16.9, "resistivity_times_mean_free_path_1e-16_ohm_m2": 20.2, "lowest_plasma_frequency_eV": 0.35, "highest_plasma_frequency_eV": 7.88, "resistivity_times_mean_free_path_along_best_axis_1e-16_ohm_m2": 13.4, "resistivity_times_mean_free_path_along_worst_axis_1e-16_ohm_m2": null}, "ground_state": {"method": "r²SCAN+rVV10", "program": "our DFT code", "energy_above_hull_meV_per_atom": 5, "magnetic_order_without_4f_moments": "none"}, "notes_on_the_results": {"notes": ["The plasma frequency is 7.88 eV along a, 7.83 along c and 0.35 along b, with a root mean square of 6.41. On their own k-mesh, these sums have 0.16 states per eV and atom at the Fermi level.", "The resistivity times λ is 13.4 × 10⁻¹⁶ Ω m² along a, 13.5 along c and 5800 along b, with a harmonic mean of 20.2. A product of over 999 isn't given as a value, since it is only rough, and the k-mesh's noise can make it far too low.", "The remaining notes are on the crystal's structure and ground state.", "The crystal lies 5 meV per atom above another structure of this formula, one from Alexandria in space group Cmcm too, with much the same sites.", "The lower structure of this formula is probably the crystal itself, calculated on other k-points, so the energy above the hull may be only their error."]}, "run_times": {"this_property": ["Our DFT code, r²SCAN+rVV10 single point with band energies, 10 runs (8 atoms, 243 k-points): from 11 s (bands at 75 k-points) to 33 s (bands at 1,062 k-points) on 16 vCPUs (AMD EPYC), summing to 3.2 min.", "BoltzTraP2, band interpolation and Boltzmann transport, 5 runs (8 atoms, 4 bands): from 8 s (75 irreducible k-points) to 31 s (2,613 irreducible k-points) on 4 vCPUs (AMD EPYC), summing to 65 s.", "Together these used 56 vCPU-minutes."]}}